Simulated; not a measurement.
{"formula": "ZnGa3ON3", "space_group": "P1", "property": "point defect", "of": {"defect": "Zn vacancy", "site": ["Zn", "1a", 0.1609, 0.8238, 0.2469]}, "method": {"name": "HSE06 supercell at one k-point, with the atoms held where r²SCAN left them after a search in PBEsol, and corrected for its size", "program": "VASP 6.6.1, with our DFT code for the band gap and the permittivities, and pydefect 0.10.1 for the correction", "known_error": "This sort of defect wasn't checked systematically, but donors' levels deeper than 0.1 eV were 0.3 eV from measured ones on average, and anion vacancies' 0.5 eV; it binds localised holes less deeply than our study in r²SCAN, by up to 2 eV in the widest gaps."}, "notes": ["VASP then ran HSE06 on six of the defect's structures and on the perfect cell, with the atoms held. Those are the states that were stable in r²SCAN or might become so, and the hybrid hasn't tested any other charge. The valence-band top is the perfect cell's highest level, moved by r²SCAN's step from its k-point to the true top, and the gap of 2.6 eV is HSE06's by our DFT code.", "At a charge of 0 or above, the vacancy's holes can bond the anions around it in many ways. So further starting structures brought those anions together, or moved one towards the empty site. The most promising new structures, if any, were also relaxed in r²SCAN, and count where it finds them clearly lower. A still lower one isn't ruled out.", "Only the nearest neighbours are listed, so longer bonds may be left out.", "The remaining notes are on the crystal's structure and ground state.", "The gap of an oxide of Zn, Cd, In or tetravalent Sn in r²SCAN is often half the real one."], "caution": "Some of these results are doubtful; see the notes after them.", "values": {"host_band_gap_eV": 2.61, "stable_charges": null, "transition_levels": [{"charges": "+2/-1", "above_valence_band_eV": null, "below_conduction_band_eV": null}, {"charges": "-1/-2", "above_valence_band_eV": 1.79, "below_conduction_band_eV": 0.82}]}, "structure": {"cell": {"a": 6.395, "b": 6.395, "c": 10.393, "alpha": 90.03, "beta": 90.05, "gamma": 119.99}, "sites": [["Zn", "1a", 0, 0, 0], ["Zn", "1a", 0.1609, 0.8238, 0.2469], ["Zn", "1a", 0.4902, 0.496, 0.4992], ["Zn", "1a", 0.6615, 0.8387, 0.7503], ["Ga", "1a", 0.1494, 0.3239, 0.7559], ["Ga", "1a", 0.1569, 0.3376, 0.2557], ["Ga", "1a", 0.1579, 0.8303, 0.7543], ["Ga", "1a", 0.4832, 0.9973, 0.0055], ["Ga", "1a", 0.4829, 0.487, 0.0044], ["Ga", "1a", 0.5011, 0.0031, 0.5057], ["Ga", "1a", 0.6481, 0.828, 0.2561], ["Ga", "1a", 0.6577, 0.3231, 0.7541], ["Ga", "1a", 0.6584, 0.3285, 0.2543], ["Ga", "1a", 0.983, 0.4841, 0.5039], ["Ga", "1a", 0.985, 0.0023, 0.5061], ["Ga", "1a", 0.9913, 0.4963, 0.0042], ["O", "1a", 0.1554, 0.8286, 0.4501], ["O", "1a", 0.4846, 0.4846, 0.7016], ["O", "1a", 0.6442, 0.8216, 0.9498], ["O", "1a", 0.9831, 1.0011, 0.1995], ["N", "1a", 0.1498, 0.326, 0.4403], ["N", "1a", 0.1599, 0.338, 0.9402], ["N", "1a", 0.16, 0.8228, 0.9407], ["N", "1a", 0.4841, 0.9993, 0.69], ["N", "1a", 0.4898, 0.4957, 0.1915], ["N", "1a", 0.4992, 0.0016, 0.1899], ["N", "1a", 0.6564, 0.3294, 0.9406], ["N", "1a", 0.6594, 0.3262, 0.4404], ["N", "1a", 0.6602, 0.8367, 0.441], ["N", "1a", 0.9837, 0.4865, 0.19], ["N", "1a", 0.9896, 0.4962, 0.6905], ["N", "1a", 0.9998, 0.9996, 0.6908]], "relaxed_in": "r²SCAN", "starting_structure": "a calculated one from the Open Quantum Materials Database"}, "ground_state": {"method": "r²SCAN", "program": "our DFT code", "energy_above_hull_meV_per_atom": 32, "magnetic_order": "none"}, "notes_on_the_results": {"notes": ["Charges from +2 to −2 were calculated, in a supercell of 96 atoms whose images lie 11.1 Å apart. There, at one mean-value k-point, away from Γ, VASP relaxed 34 defect structures with PBEsol, and then, with r²SCAN, the best at each charge that the defect held. A relaxation stops, often at its first step in the second functional, once it is predicted to gain under 4 meV more in the first or 8 meV in the second, and that gain is counted. One that runs out of steps may have up to 50 meV left. The size correction (after Kumagai and Oba) uses a static permittivity of 9.6 to 10.9 by axis. Of three sites it is on the one that is lowest at a charge of −2, by 0.08 and 0.83 eV in PBEsol. Its other charges were started only there, and on another site its levels may differ. Of the four sites that Zn has, only three were calculated.", "As the Fermi level rises through the gap, the defect's charge seems to go from +2 to −1, then −2. (+2/−1) isn't settled: at a charge of 0, a further hole may well be held like the one before it, but this method can't show by how much. Whatever that state's energy, the charges +1 and −1 cross 0.61 eV above the valence-band top and 2.00 eV below the conduction-band bottom, so the acceptor level is at least that deep. The charge of +2 may not be stable at all, since the state at a charge of 0 may lie lower. (−1/−2) lies 1.79 eV above the valence-band top and 0.82 eV below the conduction-band bottom.", "Counting from the valence-band top, the study from r²SCAN's energies, in the same gap, has (+2/−1) unsettled at 0.66 eV; (−1/−2) at 1.84 eV. That study's energy at a charge of −1 isn't plain r²SCAN's, whose self-interaction tends to spread a carrier. The trapped hole's energy is taken from its orbital, as calculated in the same structure without that carrier. Not all of that study's levels are settled.", "At a charge of −2, its 2 nearest N (at first 1.96 Å away) move about 0.05 Å outwards, and its 2 nearest O (at first 2.03 to 2.11 Å away) move about 0.15 Å outwards. At a charge of −1, with one unpaired electron and 75% of the atoms' spin on one N, its 2 nearest N (at first 1.96 Å away) move about 0.1 Å outwards, and its 2 nearest O (at first 2.03 to 2.11 Å away) move about 0.1 Å outwards. At a charge of +2, one N atom nearby moves 1.1 Å, and then has 1 N at 1.26 Å, while one other N atom moves 1.1 Å.", "At a charge of +2, HSE06 leaves a force of 1.5 eV/Å, net of any in the perfect cell, on an atom, so that state might gain up to some tenths of an eV by relaxing. With self-interaction taken out, the study in r²SCAN traps a hole 1.84 eV from the valence-band top, at a charge of −1. Methods can differ by half an eV or more on such a carrier, even on one structure.", "These further numbers aren't settled. By HSE06's own states, at +2, +1, 0, −1 and −2, (0/−1) lies 0.81 eV inside the valence band, and (+2/−1) lies 0.77 eV above the valence-band top.", "The study in r²SCAN has these doubts, which the hybrid hasn't tested. With the Fermi level at the valence-band top, Ga on Zn's site and a distant vacancy of Ga together cost 2.5 eV less, so there this vacancy may turn into such a pair.", "HSE06 often makes so wide a gap too narrow, by a few tenths of an eV or, in the widest, by over 2 eV, so levels may lie further from one edge or both than is given, and one just inside the true gap may be missed."]}, "run_times": {"this_property": ["Our DFT code, r²SCAN single point (32 atoms, 32 k-points): 27 s on 4 vCPUs (Intel Xeon 6975P-C).", "Our DFT code, HSE06 single point (32 atoms, 32 k-points): 8.1 min on 16 vCPUs (AMD EPYC).", "Our DFT code, r²SCAN single point with band energies (32 atoms, 60 k-points, bands at 4 k-points): 56 s on 16 vCPUs (Intel Xeon).", "Our DFT code, r²SCAN DFPT Γ-point phonons, permittivity and Born charges with their ground state (32 atoms, 60 k-points, 120-point k-mesh for the density and further k-points of its own for the field's response): 13 min on 16 vCPUs (AMD EPYC).", "pydefect, finite-size charge corrections, 38 runs: 2 to 4 s each on 4 vCPUs, summing to 94 s.", "Its runs, timed or not, include those on the perfect crystal, and the semilocal search for the defect's structures."]}}